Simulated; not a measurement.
{"material": "amorphous SiO₂/largely crystalline HfO₂ with an oxide layer of Ca", "family": "dipole layers between amorphous silica and largely crystalline hafnia", "design": {"dopant": "Ca", "codopant": null, "share": 50}, "added_cations_1e14_per_cm2": {"Ca": 7.26}, "method": "Learned potentials made this structure. NEP89 quenched the two films, and PET-MAD relaxed them, and then, with every mass set to 25 u, melted the middle of the stack at 5000 K, held it at 3200 K for 4.5 ps, cooled it to 1400 K in 9 ps and then to 100 K, and relaxed it. r²SCAN at 500 eV (PAW, Γ point, dipole correction) then relaxed it for up to 12 steps, towards 0.12 eV/Å. Atoms tagged 0 stayed where the potentials put them, and those tagged 2 moved as one body. The undoped stacks' and crystalline oxides' values were calculated beforehand in the DFT code, with the same PAW files. A threshold shift is the vacuum step of a blank, which is the same stack with a layer of HfO₂, less this stack's.", "check_against_measurements": "This method missed its check: for six elements, differences between mean shifts were 0.32 V off, where 0.25 was allowed and predicting no change gives 0.44. That supports a large change's direction, and not its size. The other quantities are unchecked. No measured shift was compared for Ca.", "limits": "There is no silicon channel, gate metal or fixed charge, and the layer was put at the interface by hand. The potentials have no explicit long-range electrostatics. PET-MAD's energies favour large dipoles more than r²SCAN's do, so it probably exaggerates differences between layers. The slab's free faces can set its gap. The melt's height is fixed by an assumed volume for each oxide, which the added thickness mostly repeats.", "note": "This is one small glass. Its step scatters from glass to glass by 0.6 to 1.2 V, depending on the layer, so only the mean of many is a prediction. A state's shares are as the DFT code divides it among the atoms, and another division would give other shares.", "zero_of_the_shifts": "The blank only adds HfO₂ to HfO₂, which should shift nothing, yet its vacuum step lies 0.26 ± 0.05 V from that of the stack with no layer, for an unknown cause. So the zero of these shifts is unsure by about that much, and those from the blank were mostly more negative than the measured ones.", "threshold_shift_of_all_cells_V": {"mean": -0.842, "standard_error": 0.079, "cells": 128, "mean_from_the_stack_with_no_layer": -0.578}, "r2SCAN": {"vacuum_step_hafnia_less_silica_eV": 0.194, "slab_gap_eV": 3.373, "highest_filled_state_shares": {"O": 0.96, "Si": 0.0, "Hf": 0.04, "Ca": 0.0}, "lowest_empty_state_shares": {"O": 0.69, "Si": 0.18, "Hf": 0.02, "Ca": 0.1}, "threshold_shift_V": -2.1, "largest_force_left_eV_per_angstrom": 0.085, "dopants": {"Ca": {"effective_coordination_number": 5.11, "oxygen_bond_angstrom": 2.36, "share_of_its_oxygens_on_Si": 0.62, "share_of_its_oxygens_on_Hf": 0.53}}, "Si_O_Si_bridges": 41, "oxygens_on_one_Si": 14, "O_O_bonds": 0}, "structure_from_the_learned_potentials": {"cell_angstrom": [10.5, 10.5, 29.0], "elements": "O O O O O Si O Si O O O O Si O Si O Si O Si O O O O Si O Si Si Si O Si O O O Si O Si Si O Si Si O O Si O O Si O Si O O O O O O O Si Si O O O O Si O O O O O O Si O O Si O Hf O O O O Hf Hf O O Hf O O Hf O O Hf O Hf O O O O O Hf O Hf O O O O O O O Hf O O O Hf Hf Hf O O Hf O Hf Hf O O O Hf Hf Hf O O O O O O Hf Hf Hf O O Hf O O O O O O Hf Ca Ca O O O Ca Ca Ca Ca Ca O O Ca O O O", "tags": "0001011101010110011000000001011011100000001011011100110001011111101111011222212112112211212122221211222212212112211212122211112221121112111112121111111111111111", "positions_angstrom": [[1.98, 3.914, 8.099], [7.871, 2.614, 8.216], [5.545, 5.747, 6.72], [5.328, 8.062, 10.632], [4.013, 0.08, 6.14], [2.869, 0.499, 14.47], [3.928, 6.371, 12.101], [0.74, 9.478, 10.667], [9.98, 6.447, 5.339], [9.361, 0.226, 14.341], [4.756, 4.007, 8.488], [7.601, 0.09, 12.423], [0.583, 4.335, 8.828], [7.232, 9.728, 9.88], [4.296, 1.357, 11.895], [0.914, 9.46, 9.078], [7.845, 2.907, 6.601], [1.932, 9.7, 14.53], [2.996, 0.821, 9.979], [8.814, 4.104, 6.08], [8.344, 1.584, 5.766], [6.611, 7.559, 8.398], [1.002, 4.284, 5.685], [5.262, 9.753, 6.756], [1.362, 9.98, 6.564], [8.335, 0.04, 6.288], [10.143, 5.045, 6.179], [8.156, 9.802, 13.831], [5.351, 8.254, 6.133], [5.406, 6.805, 11.671], [3.624, 8.481, 17.989], [2.798, 0.661, 8.392], [1.2, 8.188, 11.446], [8.211, 10.48, 10.904], [1.925, 1.832, 14.519], [9.176, 7.733, 5.977], [5.084, 4.227, 6.919], [10.095, 8.07, 7.274], [2.203, 3.553, 6.51], [0.196, 9.522, 7.629], [6.27, 3.27, 6.351], [4.989, 9.603, 8.343], [6.235, 3.121, 13.765], [9.394, 0.018, 7.543], [8.486, 1.581, 10.581], [7.564, 4.9, 11.493], [2.123, 1.965, 6.205], [1.23, 3.323, 14.442], [9.694, 9.879, 10.982], [6.332, 7.152, 12.979], [6.756, 10.362, 6.628], [8.835, 9.25, 5.359], [3.604, 0.413, 13.003], [7.177, 9.472, 15.039], [10.26, 2.956, 9.001], [2.582, 0.539, 6.793], [6.294, 7.138, 6.85], [4.455, 0.288, 10.634], [7.734, 7.048, 6.169], [7.251, 3.89, 12.711], [8.393, 4.135, 10.365], [7.914, 7.019, 13.39], [8.552, 6.022, 12.189], [1.777, 0.246, 10.905], [3.281, 2.267, 10.879], [10.331, 5.324, 7.781], [5.155, 3.969, 14.633], [1.057, 5.012, 10.191], [8.745, 2.79, 9.515], [6.194, 5.556, 10.942], [3.7, 4.014, 6.102], [6.018, 8.768, 9.329], [7.358, 2.445, 14.705], [1.796, 7.368, 22.134], [5.294, 0.685, 23.661], [0.046, 0.999, 21.835], [5.293, 3.492, 23.599], [9.839, 4.696, 17.151], [8.797, 2.118, 22.129], [3.478, 6.507, 18.771], [9.442, 10.08, 18.901], [1.794, 0.686, 23.656], [3.541, 2.774, 19.504], [3.685, 0.751, 18.919], [5.297, 8.745, 23.607], [5.297, 7.369, 22.138], [2.057, 6.336, 17.239], [1.455, 6.988, 14.229], [3.547, 10.034, 23.233], [1.738, 2.163, 20.071], [0.048, 10.036, 23.231], [8.727, 2.039, 20.001], [3.545, 1.0, 21.841], [8.796, 5.933, 23.659], [5.291, 5.932, 23.661], [7.05, 8.777, 21.656], [5.255, 3.847, 16.749], [0.046, 6.252, 21.839], [7.009, 1.432, 19.023], [7.303, 4.491, 16.674], [1.794, 5.932, 23.654], [3.545, 6.252, 21.839], [1.792, 3.492, 23.594], [7.045, 6.253, 21.846], [3.387, 3.105, 17.488], [3.539, 3.522, 21.644], [0.043, 4.781, 23.223], [9.801, 7.575, 17.396], [0.045, 8.772, 21.653], [1.021, 9.374, 17.108], [8.722, 3.091, 16.314], [3.542, 4.782, 23.225], [5.294, 2.118, 22.132], [6.505, 10.034, 18.829], [3.819, 7.759, 15.177], [7.047, 10.035, 23.237], [5.429, 2.285, 20.055], [1.794, 2.117, 22.125], [6.974, 8.228, 19.456], [1.799, 8.743, 23.603], [8.794, 3.494, 23.598], [0.041, 3.523, 21.64], [1.971, 7.98, 15.905], [1.404, 4.32, 17.548], [10.472, 1.288, 19.372], [8.832, 7.572, 19.953], [7.044, 3.526, 21.646], [7.046, 1.003, 21.848], [8.797, 8.744, 23.611], [4.834, 5.45, 17.763], [8.7, 8.393, 13.161], [7.044, 4.783, 23.23], [8.427, 6.296, 16.811], [3.216, 9.506, 19.671], [1.349, 10.144, 19.599], [8.8, 0.686, 23.658], [0.091, 8.466, 19.112], [3.943, 0.487, 15.646], [7.02, 7.462, 17.61], [2.516, 4.718, 19.227], [0.593, 2.368, 17.744], [3.554, 8.776, 21.651], [5.162, 7.465, 19.964], [8.797, 7.372, 22.139], [2.882, 8.444, 12.924], [5.289, 9.101, 16.302], [5.404, 2.233, 12.634], [10.125, 3.095, 14.76], [1.928, 4.19, 15.62], [9.061, 2.02, 13.111], [2.33, 0.889, 17.161], [3.281, 5.582, 14.278], [3.401, 4.488, 10.048], [9.273, 9.913, 16.566], [1.497, 4.128, 13.091], [8.201, 6.428, 14.838], [0.572, 6.081, 12.201], [6.058, 2.309, 17.543], [8.516, 1.524, 17.421], [1.941, 7.608, 19.899]]}, "structure_after_r2SCAN": {"cell_angstrom": [10.5, 10.5, 29.0], "elements": "O O O O O Si O Si O O O O Si O Si O Si O Si O O O O Si O Si Si Si O Si O O O Si O Si Si O Si Si O O Si O O Si O Si O O O O O O O Si Si O O O O Si O O O O O O Si O O Si O Hf O O O O Hf Hf O O Hf O O Hf O O Hf O Hf O O O O O Hf O Hf O O O O O O O Hf O O O Hf Hf Hf O O Hf O Hf Hf O O O Hf Hf Hf O O O O O O Hf Hf Hf O O Hf O O O O O O Hf Ca Ca O O O Ca Ca Ca Ca Ca O O Ca O O O", "tags": "0001011101010110011000000001011011100000001011011100110001011111101111011222212112112211212122221211222212212112211212122211112221121112111112121111111111111111", "positions_angstrom": [[1.98, 3.914, 8.099], [7.871, 2.614, 8.216], [5.545, 5.747, 6.72], [5.316, 8.107, 10.618], [4.013, 0.08, 6.14], [2.838, 0.513, 14.326], [3.941, 6.305, 11.965], [0.753, 9.482, 10.668], [9.98, 6.447, 5.339], [9.308, 0.236, 14.261], [4.756, 4.007, 8.488], [7.544, 0.077, 12.346], [0.583, 4.335, 8.828], [7.281, 9.709, 9.815], [4.368, 1.382, 11.843], [0.914, 9.46, 9.078], [7.845, 2.907, 6.601], [1.892, 9.724, 14.321], [3.041, 0.814, 9.972], [8.814, 4.104, 6.08], [8.344, 1.584, 5.766], [6.611, 7.559, 8.398], [1.002, 4.284, 5.685], [5.262, 9.753, 6.756], [1.362, 9.98, 6.564], [8.335, 0.04, 6.288], [10.143, 5.045, 6.179], [8.104, 9.814, 13.751], [5.351, 8.254, 6.133], [5.413, 6.792, 11.584], [3.423, 8.487, 17.724], [2.798, 0.661, 8.392], [1.194, 8.168, 11.402], [8.219, 10.484, 10.863], [1.914, 1.855, 14.28], [9.176, 7.733, 5.977], [5.084, 4.227, 6.919], [10.095, 8.07, 7.274], [2.203, 3.553, 6.51], [0.196, 9.522, 7.629], [6.27, 3.27, 6.351], [4.989, 9.603, 8.343], [6.27, 3.176, 13.7], [9.394, 0.018, 7.543], [8.459, 1.59, 10.55], [7.583, 4.959, 11.415], [2.123, 1.965, 6.205], [1.248, 3.355, 14.217], [9.725, 9.944, 10.984], [6.311, 7.123, 12.909], [6.756, 10.362, 6.628], [8.835, 9.25, 5.359], [3.722, 0.409, 12.944], [7.112, 9.48, 14.942], [10.26, 2.956, 9.001], [2.582, 0.539, 6.793], [6.294, 7.138, 6.85], [4.53, 0.325, 10.57], [7.734, 7.048, 6.169], [7.235, 3.997, 12.649], [8.425, 4.157, 10.326], [7.895, 7.022, 13.319], [8.566, 6.08, 12.095], [1.852, 0.194, 10.901], [3.297, 2.261, 10.852], [10.331, 5.324, 7.781], [5.174, 4.011, 14.556], [1.057, 5.038, 10.165], [8.746, 2.798, 9.508], [6.245, 5.616, 10.796], [3.7, 4.014, 6.102], [6.029, 8.78, 9.32], [7.406, 2.485, 14.598], [1.588, 7.448, 21.901], [5.085, 0.765, 23.428], [-0.163, 1.078, 21.602], [5.084, 3.572, 23.366], [9.824, 4.793, 16.989], [8.588, 2.198, 21.896], [3.354, 6.51, 18.62], [9.231, 10.101, 18.759], [1.585, 0.765, 23.423], [3.359, 2.798, 19.309], [3.502, 0.768, 18.733], [5.089, 8.825, 23.374], [5.089, 7.449, 21.905], [2.028, 6.335, 17.005], [1.459, 7.002, 14.122], [3.338, 10.113, 23.0], [1.505, 2.236, 19.783], [-0.161, 10.115, 22.998], [8.533, 2.103, 19.78], [3.337, 1.079, 21.608], [8.588, 6.012, 23.426], [5.083, 6.011, 23.428], [6.842, 8.857, 21.423], [5.231, 3.834, 16.655], [-0.163, 6.331, 21.606], [6.818, 1.426, 18.821], [7.295, 4.386, 16.68], [1.586, 6.011, 23.421], [3.337, 6.332, 21.606], [1.584, 3.572, 23.361], [6.837, 6.333, 21.613], [3.22, 3.126, 17.31], [3.331, 3.601, 21.411], [-0.165, 4.861, 22.99], [9.642, 7.601, 17.273], [-0.163, 8.852, 21.42], [0.863, 9.412, 16.881], [8.853, 3.079, 16.248], [3.333, 4.862, 22.992], [5.086, 2.197, 21.899], [6.32, 10.026, 18.568], [3.816, 7.822, 14.988], [6.839, 10.115, 23.004], [5.254, 2.335, 19.823], [1.586, 2.197, 21.892], [6.787, 8.249, 19.248], [1.591, 8.823, 23.37], [8.586, 3.573, 23.364], [-0.168, 3.603, 21.407], [1.956, 8.06, 15.773], [1.354, 4.391, 17.314], [10.247, 1.337, 19.132], [8.631, 7.597, 19.758], [6.835, 3.606, 21.413], [6.838, 1.082, 21.614], [8.589, 8.824, 23.378], [4.744, 5.364, 17.764], [8.666, 8.404, 13.106], [6.836, 4.862, 22.997], [8.309, 6.266, 16.722], [3.024, 9.521, 19.428], [1.164, 10.198, 19.366], [8.592, 0.766, 23.425], [-0.102, 8.499, 18.98], [3.81, 0.48, 15.58], [6.853, 7.448, 17.428], [2.353, 4.772, 19.044], [0.29, 2.42, 17.396], [3.346, 8.855, 21.418], [4.931, 7.567, 19.738], [8.589, 7.451, 21.906], [2.928, 8.446, 12.82], [5.217, 9.19, 16.21], [5.468, 2.284, 12.549], [10.145, 3.157, 14.553], [1.926, 4.214, 15.401], [9.041, 2.016, 13.026], [2.124, 0.934, 16.988], [3.299, 5.639, 14.199], [3.377, 4.496, 10.086], [9.091, 9.892, 16.448], [1.552, 4.152, 12.872], [8.151, 6.378, 14.745], [0.556, 6.111, 12.171], [5.825, 2.165, 17.306], [8.343, 1.513, 17.27], [1.753, 7.642, 19.672]]}, "run_times": ["melt and quench of 2 cells with the learned potential PET-MAD, 64 runs (160 atoms): 2,224 to 5,007 s each on 4 vCPUs (AMD EPYC, Intel Xeon).", "r²SCAN relaxation, 128 runs (160 atoms): 94 to 841 s each on 16 vCPUs (AMD EPYC, Intel Xeon).", "HSE06 single point, 4 runs (160 atoms): 440 to 697 s each on 16 vCPUs (AMD EPYC, Intel Xeon)."]}